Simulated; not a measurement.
{"formula": "GdH2", "space_group": "Fm-3m", "property": "surface energy and work function", "of": {"face": "(1 1 0)", "termination": "GdH2, with GdH2 at 1.87 Å beneath it as cut"}, "method": {"name": "r²SCAN on a slab", "program": "dft", "known_error": "In our r²SCAN tests on four faces of Fe and Ni, work functions were 0.25 to 1.0 eV too low, and Fe's mean surface energy matched measurement; other magnets' are untested."}, "notes": ["The slab was started in the crystal's magnetic order, and no other was tried at the face.", "The surface stress is rough: in our test on one face of a metal, it went from 0.8 to 1.9 N/m with the mesh and the thickness.", "The moments are sizes, for each element's outermost atoms, however deep those lie. Each is within a sphere whose radius is about 0.4 of its atom's shortest bond, so a change in that bond at the face changes the value by that alone.", "The cut breaks 30.3 Gd–Gd (3.73 to 3.74 Å) and 20.2 Gd–H (2.29 Å) bonds per nm², for the two new faces together.", "The slab is bare and stoichiometric. A learned potential (PET-OMat, with Tb for Gd) chose its cut and starting positions, from which r²SCAN relaxed it. A reconstruction may have been missed, and no other thickness was tried.", "The remaining notes are on the crystal's structure and ground state.", "r²SCAN can choose the wrong magnetic order in a metal."], "caution": "Some of these results are doubtful; see the notes after them.", "structure": {"cell": {"a": 5.288}, "sites": [["Gd", "4a", 0, 0, 0], ["H", "8c", 0.25, 0.25, 0.25]], "relaxed_in": "r²SCAN", "starting_structure": "a measured one from the Crystallography Open Database", "slab": {"atoms": 36, "thickness_A": 11.2, "surface_cell": {"a": 6.47, "b": 6.49, "gamma": 70.6}}}, "values": {"surface_energy_J_per_m2": 1.1, "work_function_eV": 1.87, "tensile_surface_stress_averaged_over_directions_N_per_m": 0.4, "outer_atoms_move_out_from_slab_middle_A": {"Gd": -0.2, "H": 0.05}, "moment_within_spheres_of_topmost_atoms_μB": {"Gd": 6.91}, "their_moment_within_spheres_in_the_crystal_μB": {"Gd": 6.93}}, "ground_state": {"method": "r²SCAN", "program": "dft", "energy_above_hull_meV_per_atom": 0, "magnetic_order": "antiferromagnetic"}, "notes_on_the_results": {"notes": ["Those differ slightly, which adds to the error of any difference between the runs, and can by itself fail a check.", "The remaining notes are on the crystal's structure and ground state.", "In its magnetic order, a distortion strains the crystal by up to 0.3%, which is averaged out in the structure that is given."]}, "run_times": {"this_property": ["The learned potential PET-OMat, first guess at the structure, which DFT may not use (6 atoms): 7 s on 4 vCPUs (AMD EPYC).", "The learned potential PET-OMat, screening and relaxations of candidate slabs, 3 runs (at most 96 atoms): from 36 s (1 face) to 3.0 min (7 faces) on 16 vCPUs, summing to 4.8 min.", "r²SCAN relaxation in a fixed cell, 4 runs (spin-polarised, cell with vacuum): from 16 s (12 atoms, 100 k-points, 5 steps) to 3.6 min (48 atoms, 25 k-points, 6 steps) on 16 vCPUs (AMD EPYC), summing to 6.0 min.", "r²SCAN single point, 7 runs (spin-polarised): from 9 s (6 atoms, 2,475 k-points) to 5.8 min (48 atoms, 56 k-points, cell with vacuum) on 16 vCPUs (AMD EPYC), summing to 8.3 min.", "r²SCAN single point (48 atoms, 64 k-points, spin-polarised, cell with vacuum): 13 min on 16 vCPUs (AMD EPYC).", "Together these used 8.6 vCPU-hours.", "These runs were for 4 cuts of its faces together."]}}